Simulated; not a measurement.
{"formula": "MnSi", "space_group": "P2_13", "property": "relaxed structure and ground state", "method": {"name": "BLYP", "program": "dft", "in_general": "The crystal is relaxed with density functional theory in a plane-wave PAW code, using BLYP, a GGA functional, with spin. DFT starts from a learned potential's guess (PET-MAD or PET-OMat) where that lies near the starting structure, and from the starting structure too where the guess goes far. A few collinear magnetic orders are tried wherever a moment survives, and the relaxation keeps the starting symmetry unless such an order lowers it. All this is at 0 K, for perfectly ordered crystals, without zero-point energy, spin–orbit coupling, a Hubbard U or long-range dispersion forces."}, "values": {"volume_Å3_per_atom": 12.06, "density_g_per_cm3": 5.71, "formation_energy_eV_per_atom": -0.169, "band_gap_eV": 0.0, "magnetic_order": "ferromagnetic", "net_spin_moment_μB_per_formula_unit": 0.99, "largest_atomic_spin_moment_μB": 1.01}, "structure": {"cell": {"a": 4.587}, "sites": [["Mn", "4a", 0.1167, 0.1167, 0.1167], ["Si", "4a", 0.4062, 0.4062, 0.4062]], "relaxed_in": "BLYP", "starting_structure": "a measured one from the Crystallography Open Database", "before_relaxation": {"space_group": "P2_13", "cell": {"a": 4.556}, "sites": [["Mn", "4a", 0.1119, 0.1119, 0.1119], ["Si", "4a", 0.4038, 0.4038, 0.4038]]}}, "measured": ["Measured at an unlisted temperature: a = 4.556 Å (Jørgensen and Rasmussen, Powder Diffraction, 1991; COD 9013972). The relaxed volume is 2.1% larger. In the measured cell, the relaxed fractional coordinates put every atom within 0.04 Å of its measured place."], "notes_on_the_results": {"notes": ["Relaxed MnSi: space group P2_13, 8 atoms in the primitive cell, 12.06 Å³ per atom, 5.71 g/cm³", "Neighbours: Mn has 7 Si (1 at 2.30, 3 at 2.39 and 3 at 2.59 Å) and 6 Mn at 2.81 Å. Si has 7 Mn (1 at 2.30, 3 at 2.39 and 3 at 2.59 Å). The shortest Si–Si distance is 2.84 Å.", "Formation energy: −0.169 eV per atom, from α-Mn (space group I-43m, taken as ferrimagnetic, unlike the real metal) and Si (space group Fd-3m).", "Magnetism: ferromagnetic, with a net moment of 0.99 μB per formula unit (μ₀M = 0.478 T). The moments within atomic spheres, whose radii are about 0.4 of each atom's shortest bond and so grow with it, are Mn 1.01, Si −0.04 μB.", "This is the lowest state found from 14 collinear starts. On the structure relaxed from parallel spins, rougher runs with fewer k-points give the states these energies in meV per Mn, by the share of Mn–Mn pairs that are opposed: parallel, 0; 1/3 at 2.81 Å, 2/3 at 4.21 Å and 2/3 at 4.37 Å, +30; 1/3 at 2.81 Å, 1/3 at 4.21 Å and 2/3 at 4.37 Å, +33; 1/3 at 2.81 Å, 2/3 at 4.21 Å and 1/3 at 4.37 Å, +35. With each relaxed and with the full k-points, the best other state lies 27 meV per Mn higher. The list leaves out further states, from +38 up.", "Band gap (BLYP): none, so it is a metal. The density of states at the Fermi level, averaged over about 0.1 eV, is 0.54 per eV per atom. Its spin polarisation is 77%, in favour of the minority spin. It is on the verge of being a half-metal, and isn't counted as one: the majority spin has a gap of 0.26 eV, with the Fermi level within 0.05 eV of its lower edge."]}, "run_times": {"this_calculation": ["BLYP single point, 9 runs: from 2 s (8 atoms, 432 k-points, light settings) to 78 s (16 atoms, 6×6×6 k-mesh, spin-polarised, light settings) on 4 vCPUs, summing to 3.4 min.", "BLYP single point, 12 runs (16 atoms, spin-polarised): from 7 s (6×6×6 k-mesh, light settings) to 2.0 min (216 k-points, light settings) on 16 vCPUs, summing to 8.6 min.", "BLYP relaxation, 2 runs (8 atoms, 432 k-points, spin-polarised): 31 s (6 steps) and 65 s (7 steps) on 4 vCPUs (AMD EPYC).", "BLYP relaxation, 2 runs (16 atoms, spin-polarised): 31 s (6×6×6 k-mesh, 6 steps) and 51 s (200 k-points, 5 steps) on 16 vCPUs (AMD EPYC).", "BLYP single point with band energies, 3 runs (8 atoms, 1,024 k-points, spin-polarised): from 22 s (bands at 22 k-points) to 56 s (bands at 121 k-points) on 4 vCPUs, summing to 1.7 min.", "Together these used 3.1 vCPU-hours."]}}